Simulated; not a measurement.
{"formula": "Hf2Fe3Si4", "space_group": "Cmce", "property": "magnetic moments under pressure", "method": {"name": "r²SCAN, from cells of slightly less and more volume with the shape and atoms relaxed, at 0 K", "program": "dft", "known_error": "In our tests of r²SCAN on three strongly magnetic metals, the net moment's fall with pressure was within 12% of the measured one in two of them, but three times too small in YFe₂, and in 29 crystals whose d ln m/d ln V was 1 or more, another meta-GGA found no magnetic order in half, and typically differed by a factor of two in the rest."}, "notes": ["The values leave out spin–orbit coupling.", "The remaining notes are on the crystal's structure and ground state.", "r²SCAN puts the magnetic metals Cr, Fe and Co too low in energy beside many of their compounds, so one that has been made can seem unstable, most of all where that element is among its competing phases.", "r²SCAN can give a metal moments that are too large, or that the real one lacks, and can choose the wrong order."], "structure": {"cell": {"a": 5.115, "b": 13.976, "c": 6.754}, "sites": [["Hf", "8f", 0, 0.1029, 0.3981], ["Fe", "4a", 0, 0, 0], ["Fe", "8e", 0.25, 0.2671, 0.25], ["Si", "8e", 0.25, 0.4368, 0.25], ["Si", "8f", 0, 0.1724, 0.02]], "relaxed_in": "r²SCAN", "starting_structure": "a calculated one from the Alexandria database"}, "values": {"log_moment_slope_with_log_volume": 2.62, "hydrostatic_bulk_modulus_GPa": 179}, "ground_state": {"method": "r²SCAN", "program": "dft", "energy_above_hull_meV_per_atom": 30, "magnetic_order": "ferromagnetic"}, "notes_on_the_results": {"notes": ["With 2% less and more volume (steps of 0.02 in ln V), and the shape and atoms relaxed, in the same magnetic order, the pressure changes by +3.78 and −3.37 GPa, which is a bulk modulus of 179 GPa. Each 1% of volume changes a by 0.28%, b by 0.38% and c by 0.34%.", "The integral of the spin density's size, which is 0.58 μB per atom, changes by −4.90% when squeezed and by +5.57% when stretched, so d ln m/d ln V is 2.62. The net moment changes by −0.150 and +0.178 μB per formula unit."]}, "run_times": {"this_property": ["r²SCAN relaxation in a fixed cell, 8 runs (18 atoms, 420 k-points, spin-polarised): from 76 s (3 steps) to 3.5 min (4 steps) on 16 vCPUs (Intel Xeon), summing to 19 min."]}}